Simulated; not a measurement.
{"formula": "Cs2CrCl4", "space_group": "I4/mmm", "property": "band gap", "method": {"name": "HSE06, without phonons or spin–orbit coupling", "program": "dft", "known_error": "In our tests on 44 magnetic insulators of 3d metals, HSE06 missed the measured gap, mostly an edge of absorption, by 0.7 eV on average, and was usually too wide."}, "notes": ["Those differ slightly, which adds to the error of any difference between the runs, and can by itself fail a check.", "The least direct gap is taken within one spin.", "HSE06 can hold up moments and open a false gap in a compound that is really a metal, as many with one d electron or a mixed valence are.", "Coordinates of k are in the reciprocal axes of the conventional cell.", "The remaining notes are on the crystal's structure and ground state.", "A real form can lie above another if it is made at high pressure or temperature. DFT can also misrank two forms, as r²SCAN puts rutile above anatase, and hcp Co above bcc.", "r²SCAN+U+rVV10 can choose the wrong magnetic order, or give one to a crystal that really has none."], "caution": "The crystal's structure or ground state is in some doubt; see the notes after the results.", "structure": {"cell": {"a": 5.114, "c": 16.462}, "sites": [["Cs", "4e", 0, 0, 0.3576], ["Cr", "2a", 0, 0, 0], ["Cl", "4c", 0, 0.5, 0], ["Cl", "4e", 0, 0, 0.1474]], "relaxed_in": "r²SCAN+U+rVV10 (U = 1 eV on Cr)", "starting_structure": "a calculated one from the Materials Project"}, "values": {"band_gap_eV": 0.96, "gap_type": "indirect", "valence_top_at": "zone-boundary point k = (0.5, 0.5, 0.5)", "conduction_bottom_at": "Γ", "least_direct_gap_eV": 2.19, "least_direct_gap_at": "zone-boundary point k = (0.5, 0.5, 0.5)", "sizes_of_the_largest_moments_within_atomic_spheres_μB": {"Cr": 3.49}}, "ground_state": {"method": "r²SCAN+U+rVV10", "program": "dft", "energy_above_hull_meV_per_atom": 15, "band_gap_eV": 0.0, "magnetic_order": "ferromagnetic", "kind_of_order_is_decided_in_this_method": false}, "notes_on_the_results": {"notes": ["Both edges belong to the majority spin.", "The structure was relaxed as a metal's, since r²SCAN+U+rVV10 leaves it no gap.", "The remaining notes are on the crystal's structure and ground state.", "The crystal lies 15 meV per atom above another structure of this formula, one built by analogy with a form of Rb₂CrCl₄, in space group Cmce.", "The magnetic order is undecided, since the lowest states are too close to rank with confidence.", "The Cr ions lie on a symmetry axis and, by a rough count from the net moment, may have their d level partly filled, and no run started from a Jahn–Teller distortion that alternates from ion to ion. So r²SCAN+U+rVV10 could have missed a gap that needs such a distortion, or an order of the orbitals or charges.", "The crystal comes out as a metal with its U, which suits insulators: a U favours moments, and an order of charges or orbitals that would open a gap can be missed."]}, "run_times": {"this_property": ["HSE06 single point with band energies, 2 runs (7 atoms, 64 k-points, spin-polarised): 26 s (bands at 1 k-point) and 40 s (bands at 4 k-points) on 16 vCPUs.", "PBEsol+U single point, 2 runs (7 atoms, 16 k-points, spin-polarised): 6 to 9 s each on 4 vCPUs (AMD EPYC).", "PBEsol+U search for the lowest filling of the orbitals (7 atoms, 16 k-points, spin-polarised, light settings): 4 s on 4 vCPUs (AMD EPYC).", "HSE06 single point with band energies (7 atoms, 64 k-points, bands at 1 k-point, spin-polarised): 2.0 min on 16 vCPUs (AMD EPYC).", "Together these used 52 vCPU-minutes."]}}